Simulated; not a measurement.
{"formula": "Rb3CeV2O8", "space_group": "P-3m1", "property": "effective masses", "method": {"name": "r²SCAN+U without spin–orbit coupling or phonons, as the bare bands' conductivity masses, averaged over each edge's carriers at 300 K", "program": "The DFT code and BoltzTraP2 26.3.1"}, "notes": ["A carrier's mass is the harmonic mean over directions.", "The distance to the next band is the least at one k-point, among the states within 0.1 eV of the edge.", "A density-of-states mass is that of one band with both spins which would hold as many carriers.", "The moments are held in their order, which a real crystal may have lost at 300 K. Another order, even of nearly the same energy, can halve or double a heavy mass.", "Values are capped at 50 mₑ. A heavier mass is only rough, and the interpolation's noise can make it far too light.", "These masses can depend strongly on the U, and with the same U two codes differed by a quarter in one of our tests. Real carriers in such a crystal may hop as small polarons, which are left out.", "The remaining notes are on the crystal's structure and ground state.", "In our tests on UO₂, CeO₂ and CeF₃, the gap in r²SCAN+U was about 1 to 3 eV too narrow (against the measured gaps in Chen and Kaltsoyannis, J. Phys. Chem. C 126, 11426, 2022; Lukens et al., Chemical Science, 2023; and Itoh et al., Journal of Luminescence, 2009).", "r²SCAN+U can choose the wrong magnetic order, or give one to a crystal that really has none."], "caution": "Some of these results are doubtful; see the notes after them.", "values": {"electron_mass_mₑ": 1.8, "electron_masses_by_direction_mₑ": {"in the ab plane": 1.5, "along c": 3.2}, "electron_density_of_states_mass_mₑ": 2.0, "effective_density_of_conduction_states_at_300_K_per_cm3": 6.9e+19, "conduction_bottom_at": "Γ", "distance_to_the_next_conduction_band_of_its_spin_eV": 0.0, "distance_to_the_conduction_bottom_of_the_other_spin_eV": 0.04, "hole_mass_mₑ": "over 50", "hole_masses_by_direction_mₑ": {"in the ab plane": "over 50", "along c": "over 50"}, "hole_density_of_states_mass_mₑ": 26, "effective_density_of_valence_states_at_300_K_per_cm3": 3.4e+21, "valence_top_at": "K", "distance_to_the_next_valence_band_of_its_spin_eV": 2.89, "distance_to_the_valence_top_of_the_other_spin_eV": 2.9}, "structure": {"cell": {"a": 6.123, "c": 7.912}, "sites": [["Rb", "1a", 0, 0, 0], ["Rb", "2d", "1/3", "2/3", 0.3057], ["Ce", "1b", 0, 0, 0.5], ["V", "2d", "1/3", "2/3", 0.755], ["O", "2d", "1/3", "2/3", 0.9633], ["O", "6i", 0.1794, 0.8206, 0.6793]], "relaxed_in": "r²SCAN+U (U = 1 eV on Ce and 1 eV on V)", "starting_structure": "a calculated one from the Alexandria database"}, "ground_state": {"method": "r²SCAN+U", "program": "dft", "energy_above_hull_meV_per_atom": 0, "magnetic_order": "ferromagnetic", "kind_of_order_is_decided_in_this_method": false}, "notes_on_the_results": {"notes": ["Two bands of one spin meet at the conduction bottom, to within 5 meV.", "The valence band comes within 0.02 eV of its top at Γ too.", "Holes, whose edge lies at K: 19000 mₑ in the ab plane and 1100 along c, with a harmonic mean of 3000. Their band comes within 0.02 eV of that edge at Γ, where the gap counts as direct. Their density-of-states mass, that of one band with both spins which would hold as many carriers as all their valleys do, is 26.3 mₑ. At the edge's own wavevector, the next band of its spin lies 3.02 eV lower. Among the states within 0.1 eV of the edge, that vertical distance falls to about 2.89 eV. The other spin's edge lies about 2.90 eV lower.", "The gap of these bands, 1.01 eV, is well under HSE06's, 2.69, so their edges may be other states than the real ones, or have other shapes.", "The conduction band may be cerium's 4f, which r²SCAN misplaces.", "The remaining notes are on the crystal's structure and ground state.", "The magnetic order is undecided, since the lowest states are too close to rank with confidence."], "on_the_method": {"known_error": "We have no test on magnets or on bands as narrow as its holes', whose masses depend strongly on the functional and the U, and whose real carriers often hop as small polarons."}}, "run_times": {"this_property": ["r²SCAN+U single point with band energies, 5 runs (14 atoms, 144 k-points, spin-polarised): from 9 s (bands at 47 k-points) to 83 s (bands at 320 k-points) on 16 vCPUs, summing to 2.6 min.", "BoltzTraP2, band interpolation and Boltzmann transport (14 atoms, 9 bands, 188 irreducible k-points): 6 s on 4 vCPUs (AMD EPYC).", "Together these used 42 vCPU-minutes."]}}